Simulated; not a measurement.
{"formula": "Na2PbPa2O7", "space_group": "Imm2", "property": "effective masses", "method": {"name": "r²SCAN without spin–orbit coupling or phonons, as the bare bands' conductivity masses, averaged over each edge's carriers at 300 K", "program": "The DFT code and BoltzTraP2 26.3.1"}, "notes": ["A carrier's mass is the harmonic mean over directions.", "The distance to the next band is the least at one k-point, among the states within 0.1 eV of the edge.", "Values are capped at 50 mₑ. A heavier mass is only rough, and the interpolation's noise can make it far too light.", "In reality an actinide's 5f bands are much changed by spin–orbit coupling and by correlation, which are left out, so the figures for any edge that is made of them are only a rough guide.", "Coordinates of k are in the reciprocal axes of the conventional cell.", "The remaining notes are on the crystal's structure and ground state.", "Few compounds of Pa have been made, so a missing competing phase is likelier than usual.", "Where empty 5f levels set the gap, that in r²SCAN can be far narrower than a hybrid functional's, and we haven't tested it against measurement.", "With spin–orbit coupling a gap in r²SCAN is usually too narrow, so it needn't be nearer the real one than the gap without."], "caution": "Some of these results are doubtful; see the notes after them.", "structure": {"cell": {"a": 4.401, "b": 20.336, "c": 4.382}, "sites": [["Na", "4d", 0, 0.2564, 0], ["Pb", "2a", 0, 0, 0.3783], ["Pa", "4d", 0, 0.3903, 0.4987], ["O", "2b", 0, 0.5, 0.5685], ["O", "4d", 0, 0.0921, 0.0314], ["O", "4d", 0, 0.29, 0.4995], ["O", "4d", 0, 0.3916, 0.002]], "relaxed_in": "r²SCAN", "starting_structure": "a calculated one from the Alexandria database"}, "values": {"electron_mass_mₑ": 8.4, "electron_masses_by_direction_mₑ": {"along c": 5.6, "along a": 5.7, "along b": "over 50"}, "electron_density_of_states_mass_mₑ": 15, "effective_density_of_conduction_states_at_300_K_per_cm3": 1.4e+21, "conduction_bottom_at": "near k = (0.17, 0, 0.42)", "distance_to_the_next_conduction_band_eV": 0.0, "hole_mass_mₑ": 1.4, "hole_masses_by_direction_mₑ": {"along c": 0.56, "along a": 4.2, "along b": 25}, "hole_density_of_states_mass_mₑ": 4.1, "effective_density_of_valence_states_at_300_K_per_cm3": 2.1e+20, "valence_top_at": "Γ", "distance_to_the_next_valence_band_eV": 0.0}, "ground_state": {"method": "r²SCAN", "program": "dft", "energy_above_hull_meV_per_atom": 68, "magnetic_order": "none"}, "notes_on_the_results": {"notes": ["Electrons, whose edge lies at a point near k = (0.17, 0, 0.42): 5.57 mₑ along c, 5.69 along a and 530 along b, with a harmonic mean of 8.40. Their density-of-states mass, with all bands and valleys, is 14.9 mₑ. At the edge's own wavevector, the next band lies 0.15 eV higher. Among the states within 0.1 eV of the edge, that vertical distance falls to zero.", "HSE06 puts the conduction bottom at zone-boundary point k = (0, 0.5, 0.5), so the electrons' masses may differ from these.", "With spin–orbit coupling the valence top is at a point near k = (0.08, 1, 0), so the holes' masses may differ from these."], "on_the_method": {"known_error": "We have no test on bands as narrow as its electrons', whose masses depend strongly on the functional, and whose real carriers often hop as small polarons."}}, "run_times": {"this_property": ["r²SCAN single point with band energies, 3 runs (12 atoms, 64 k-points): from 12 s (bands at 2 k-points) to 33 s (bands at 57 k-points) on 4 vCPUs (Intel Xeon), summing to 77 s.", "r²SCAN single point with band energies, 4 runs (12 atoms, 64 k-points): from 9 s (bands at 250 k-points) to 22 s (bands at 320 k-points) on 16 vCPUs (AMD EPYC), summing to 53 s.", "BoltzTraP2, band interpolation and Boltzmann transport (12 atoms, 14 bands, 612 irreducible k-points): 27 s on 4 vCPUs (AMD EPYC).", "Together these used 21 vCPU-minutes."]}}